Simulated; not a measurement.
{"formula": "Sm6Co2In", "space_group": "Immm", "property": "altermagnetism and spin splitting", "method": {"name": "r²SCAN", "program": "our DFT code", "known_error": "Its classing of a given order agreed with a second analysis for all 137 antiferromagnets in our tests, so it is as sure as the calculated order and structure."}, "notes": ["The class leaves out the moments of the 4f electrons that are held in the core, and so holds only while those have no order of their own.", "The remaining notes are on the crystal's structure and ground state.", "Sm is calculated as trivalent, with its 4f electrons held in the core, so their moment and levels are left out. Its PAW file is pslibrary's, regenerated with an added f projector that was set by agreement with VASP.", "r²SCAN puts the magnetic metals Cr, Fe and Co too low in energy beside many of their compounds, so one that has been made can seem unstable, most of all where that element is among its competing phases.", "r²SCAN can give a metal moments that are too large, or that the real one lacks, and can choose the wrong order."], "structure": {"cell": {"a": 9.471, "b": 9.994, "c": 10.209}, "sites": [["Sm", "8l", 0, 0.2982, 0.2358], ["Sm", "8m", 0.1857, 0, 0.1742], ["Sm", "8n", 0.2854, 0.3179, 0], ["Co", "4g", 0, 0.1646, 0], ["Co", "4i", 0, 0, 0.3914], ["In", "2b", 0, 0.5, 0.5], ["In", "2d", 0.5, 0, 0.5]], "relaxed_in": "r²SCAN", "starting_structure": "a calculated one from the Materials Project"}, "values": {"is_altermagnet_without_4f_moments": false, "largest_spin_moment_within_a_sphere_without_4f_moments_μB": 1.12}, "ground_state": {"method": "r²SCAN", "program": "our DFT code", "energy_above_hull_meV_per_atom": 21, "magnetic_order_without_4f_moments": "antiferromagnetic"}, "notes_on_the_results": {"notes": ["In the calculated order, spins are parallel out to 4.32 Å, and opposed in all of the Co1–Co2 pairs at 5.91 Å and in none at 6.43 Å. An element's sites are numbered as they come in the structure. The real crystal's pattern can be another.", "It isn't an altermagnet, since a translation takes one spin's atoms to the other's, which makes the two spins' bands the same at every k-point. None of the orders that were searched is one."]}}